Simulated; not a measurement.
{"formula": "AgCuF6", "space_group": "R-3", "property": "electronic permittivity and Born charges", "method": {"name": "HSE06 perturbation theory, with the ions held, on the structure from r²SCAN, in its magnetic order", "program": "dft", "known_error": "In our tests of HSE06 on 15 magnetic insulators, beside four in which it gave no value or didn't finish, the electronic permittivity was typically 6% from the measured one, and no crystal's mean error was much over 10%, except in two compounds of Eu, whose values were 20 and 51% too high, but no tested crystal had a moment on a 4d or 5d metal."}, "notes": ["The indices and the reflectance, at normal incidence, hold well below the gap and above the vibrations, and the polarisability is by Clausius and Mossotti's relation. A single permittivity is a mean over directions, and the single index and the reflectance follow from the mean electronic permittivity. The principal indices are listed lowest first, and the birefringence is their spread.", "Tensors have x along a and y in the plane of a and b, and a Born tensor is that of the atom at its site's listed position, with a row for each direction of the field.", "The structure's stability wasn't tested in HSE06.", "The remaining notes are on the crystal's structure and ground state.", "r²SCAN can choose the wrong magnetic order, or give one to a crystal that really has none."], "caution": "Some of these results are doubtful; see the notes after them.", "values": {"electronic_permittivity": 5.25, "refractive_index": 2.29, "principal_refractive_indices": [2.243, 2.243, 2.387], "birefringence": 0.144, "reflectance_below_the_gap": 0.154, "electronic_polarisability_Å3_per_formula_unit": 14.0, "electronic_permittivity_tensor": [[5.03, 0, 0], [0, 5.03, 0], [0, 0, 5.7]], "born_charges_e": [{"site": "Ag", "mean": 3.86, "tensor": [[3.71, -0.56, 0], [0.56, 3.71, 0], [0, 0, 4.16]]}, {"site": "Cu", "mean": 4.1, "tensor": [[3.86, 1.4, 0], [-1.4, 3.86, 0], [0, 0, 4.6]]}, {"site": "F", "mean": -1.33, "tensor": [[-1.57, -0.82, 1.09], [-0.54, -0.95, 0.62], [1.04, 0.78, -1.46]]}]}, "structure": {"cell": {"a": 5.027, "c": 13.683}, "sites": [["Ag", "3a", 0, 0, 0], ["Cu", "3b", 0, 0, 0.5], ["F", "18f", 0.018, 0.3742, 0.246]], "relaxed_in": "r²SCAN", "starting_structure": "a calculated one from the Alexandria database"}, "ground_state": {"method": "r²SCAN", "program": "dft", "energy_above_hull_meV_per_atom": 1, "magnetic_order": "ferrimagnetic"}, "notes_on_the_results": {"notes": ["Where the gap without exact exchange is narrow or closed, as it is here, HSE06's electronic permittivity can be far off.", "The remaining notes are on the crystal's structure and ground state.", "Without a U, the gap in r²SCAN of a compound with moments on an open d shell can be several times too narrow."]}, "run_times": {"this_property": ["HSE06 single point (8 atoms, 98 k-points, spin-polarised): 19 s on 16 vCPUs (Intel Xeon).", "HSE06 DFPT permittivity and Born charges with their ground state (8 atoms, 98 k-points, further k-points of its own for the field's response, spin-polarised): 4.2 min on 16 vCPUs (Intel Xeon).", "Together these used 72 vCPU-minutes."]}}